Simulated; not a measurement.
{"step": "Mo(N(CH3)2)4* + H* → Mo(N(CH3)2)3* + HN(CH3)2*", "face": "β-Mo₂N(001)", "about": "Part of a network of reactions for the thermal atomic layer deposition of Mo2N on itself. The slab was cut from the crystal at rev-vdW-DF2's lattice (a = 4.244, c = 7.987 Å), and is 10.3 Å thick, with its lowest 67% of atoms held and Mo and N outermost. In rev-vdW-DF2 it had the lowest surface energy of 12 endings with the film's own formula, of 8 low-index faces that aren't polar, each in its smallest cell. In rev-vdW-DF2's tests of this slab with Cl, CO and an adatom, a finer k-mesh than the energies' moved an energy of adsorption by up to 0.03 eV (1.3%), a wider cell (where the site was the same) by 0.01 eV (0.4%), and more held layers by 0.01 eV (0.6%), where the percentages are of those energies' mean size. In rev-vdW-DF2 3.5% of the bulk crystal's phonon modes are imaginary, down to 125i cm⁻¹, so it may distort, though this slab didn't. By that functional's static energies this ending would take up more N wherever the film is stable, so a lone fragment here binds to a face that would probably be partly covered. Vibrations are taken on a rigid slab, so by the reduced mass the stretch of a bond to one of its N, other than H's, can be a quarter or more too low. The film is taken to be this form of the crystal, though it may grow in another, or be amorphous.", "method": "Plane-wave PAW DFT in our DFT code. rev-vdW-DF2 made the structures and vibrations, from starts that learned potentials proposed, and r²SCAN+rVV10, optB88-vdW and RPBE are single points on those structures. optB88-vdW is close kin to rev-vdW-DF2, so their agreement shows little, and RPBE has no dispersion, so it binds large fragments too weakly. A star marks what is adsorbed. Each fragment is alone in its cell on a clean face, where a film that grows is crowded and rough. Energies are electronic, with no zero-point energy unless they say so. The slab is Mo108N54, with its lowest 108 atoms held, in a cell of 1.62 nm² by 30 Å, with a dipole correction. Its k-mesh is 2×2 shifted for structures and 2×2 shifted for energies, which are extrapolated from a Gaussian smearing of 0.2 eV. Each energy had a search for lower electronic states. rev-vdW-DF2's also tested for a magnet, and the other methods have spin only where it found one. Wavenumbers are with the slab held still, so by the reduced mass the stretch of a bond to one of its atoms is too low, by up to about half where that atom is much the lighter. Reactants and products are each at their lowest found, and apart, from runs that aren't among those timed here. For a metal complex that any cycle doses, a whole silane, H2, O2, O3 and N2O, that is only among the forms in which it lands from the gas. Atoms count as bonded within 1.22 times the sum of their covalent radii plus 0.1 Å, and hollows of different stacking aren't told apart.", "search": "The learned potential PET-MAD began 18 scans and 40 guesses with the bonds half made, and refined the lowest, which it also tried at 24 other places. Another learned potential climbed from 32 copies of the lowest tops. DFT tried 3 of the lowest paths, and a lower one may exist. Moves between sites and conformers are taken to be faster than the step. One calculator jumped between all these structures, which is the likely cause of any warning on its trajectory's energy.", "known_errors": ["Against 15 barriers of small molecules on Ru, Rh, Ir and NiAl, derived from measurements (three are those of functionals that match molecular beams, one of them RPBE), the mean absolute error was 0.41 eV (46% of the mean size) in rev-vdW-DF2, 0.50 (55%) in r²SCAN+rVV10, 0.35 (39%) in optB88-vdW and 0.16 (18%) in RPBE. On average rev-vdW-DF2 put the 7 from the gas 0.56 eV (77%) too low, the 5 splittings on the surface 0.29 eV (31%) too low and the 3 recombinations 0.28 eV (22%) too high. In rev-vdW-DF2, 29 differences between them of over 0.2 eV (0.87 on average) were 58% off, and 86% had the right sign. So rev-vdW-DF2 missed our pass mark (0.2 eV and 25%, with differences under 50% off and 85% right in sign). RPBE met it. Trends between faces are barely tested. No measured case had a halogen, a precursor or a large ligand, or was on Mo or a silicide.", "In all 26 whole reactions that were checked against tabulated enthalpies (of metal halides, carbonyls and RuO₄), all four methods put the way from the gaseous precursor to the film too far uphill, by a mean 1.6 to 1.9 eV a molecule (47% to 57% of the mean size). Their spread doesn't show this error, and how it's shared among the steps is unknown.", "A random 162 steps were searched again on PET-MAD alone, about three times as hard and from another seed. In rev-vdW-DF2 its top was over 0.1 eV lower (about 14% of a typical barrier) in 24, and that much higher in 11. Only 10 of the lower ones were converged saddles that lead to the products, and those were at most 0.5 eV lower.", "As a test of the program alone, VASP made r²SCAN+rVV10 single points on the same structures for 1099 steps of smaller fragments without spin. Its barriers differed from our DFT code's by a mean 0.004 eV (0.6% of their mean size), and by at most 0.03."], "outcome": "The top is a saddle that was converged on DFT's forces, with a negative curvature along its mode. DFT relaxations from its two sides gave the structures before and after it. Those could stop at 0.05 eV/Å, so either may be a shelf and no true minimum.", "top_above_the_reactants_eV": {"rev-vdW-DF2": 1.22, "r²SCAN+rVV10": 1.38, "optB88-vdW": 1.24, "RPBE": 1.27, "range": "0.16 eV, 13% of their mean size (0.16 eV without RPBE)"}, "reaction_energy_eV": {"rev-vdW-DF2": -1.44, "r²SCAN+rVV10": -1.07, "optB88-vdW": -1.51, "RPBE": -1.99, "range": "0.92 eV, 61% of their mean size (0.44 eV without RPBE)", "signs": "agree"}, "rates": {"about": "By transition-state theory, at kT/h over the highest in free energy of the top and the two sides, with no tunnelling, diffusion or count of equivalent paths. Where two fragments meet, a constant is per site, and is to be multiplied by both coverages. The adsorbate's atoms vibrate harmonically on a rigid slab, with imaginary modes and those under 50 cm⁻¹ raised to that, which understates the entropy of what is loosely bound.", "°C": [200, 300, 400], "forward": {"rev-vdW-DF2_zero_point_change_to_the_top_eV": -0.05, "rev-vdW-DF2_prefactor_over_the_top_at_300_°C_per_s": "2.0e+13", "log10_rate_constant_per_s": {"rev-vdW-DF2": [0.7, 3.0, 4.6], "r²SCAN+rVV10": [-1.0, 1.6, 3.4], "optB88-vdW": [0.6, 2.9, 4.5], "RPBE": [0.2, 2.6, 4.2], "range": [1.7, 1.4, 1.2], "range_without_RPBE": [1.7, 1.4, 1.2]}}, "backward": {"rev-vdW-DF2_zero_point_change_to_the_top_eV": -0.28, "rev-vdW-DF2_prefactor_over_the_top_at_300_°C_per_s": "1.6e+12", "log10_rate_constant_per_s": {"rev-vdW-DF2": [-13.2, -8.7, -5.5], "r²SCAN+rVV10": [-11.0, -6.9, -4.0], "optB88-vdW": [-14.1, -9.5, -6.2], "RPBE": [-19.6, -14.0, -10.0], "range": [8.6, 7.1, 6.0], "range_without_RPBE": [3.1, 2.6, 2.2]}}}, "in_rev-vdW-DF2": {"apart": {"Mo(N(CH3)2)4*": "Mo to 4 Mo; N to 1 Mo (×3)", "H*": "H to 4 Mo", "Mo(N(CH3)2)3*": "Mo to 4 Mo; N to 1 Mo (×2)", "HN(CH3)2*": "N to 1 Mo"}, "along_the_path": {"before": {"eV_against_the_top_on_the_structures_mesh": -1.08, "parting_Mo1–N33_Å": 2.23, "forming_N33–H38_Å": 2.95, "bonded": "Mo to 4 Mo; N to 1 Mo (×3); H to 2 Mo"}, "top": {"eV_against_the_top_on_the_structures_mesh": 0.0, "parting_Mo1–N33_Å": 3.78, "forming_N33–H38_Å": 1.45, "bonded": "Mo to 4 Mo; N to 1 Mo (×3); H to 1 Mo (×2)"}, "after": {"eV_against_the_top_on_the_structures_mesh": -0.48, "parting_Mo1–N33_Å": 3.91, "forming_N33–H38_Å": 1.05, "bonded": "Mo to 4 Mo; N to 1 Mo (×3)"}}, "at_the_top": {"bonds_to_the_slab_Å": {"Mo1–Mo(s)": [2.65, 2.92, 2.99, 3.23], "N6–Mo(s)": [2.19], "N24–Mo(s)": [2.18], "N33–Mo(s)": [2.25], "H36–Mo(s)": [2.16], "H38–Mo(s)": [2.05]}, "own_bonds_Å": {"Mo1–N6": 2.16, "C2–N6": 1.47, "N6–C7": 1.47, "Mo1–N15": 1.95, "C11–N15": 1.44, "Mo1–C16": 2.63, "N15–C16": 1.46, "Mo1–N24": 2.14, "C20–N24": 1.48, "N24–C25": 1.47, "C29–N33": 1.47, "N33–C34": 1.46}, "bader_charge_e": -0.88, "bader_charges_e": {"Mo1": 1.07, "C2": 0.29, "N6": -1.08, "C7": 0.29, "C11": 0.34, "N15": -1.07, "C16": 0.3, "C20": 0.3, "N24": -1.08, "C25": 0.3, "C29": 0.31, "N33": -1.01, "C34": 0.29}, "work_function_eV": {"clean": 4.16, "with_it": 3.06}, "d_band_centre_of_the_bonded_atoms_when_clean_eV": -0.29, "moment_of_the_cell_μB": 0.74, "largest_move_of_a_slab_atom_Å": 0.18, "wavenumbers_cm-1": "1240i 59 62 86 93 106 108 114 119 133 140 165 171 183 201 206 211 222 232 247 253 254 266 278 281 290 297 301 322 329 331 343 375 389 448 462 489 504 517 525 744 871 882 893 905 990 997 1004 1025 1038 1047 1052 1057 1074 1081 1088 1094 1098 1107 1113 1130 1148 1178 1178 1182 1223 1351 1356 1363 1370 1376 1380 1383 1388 1397 1399 1404 1405 1411 1416 1417 1422 1428 1429 1431 1435 1436 1456 1470 1477 2685 2785 2789 2795 2847 2852 2854 2860 2874 2879 2886 2893 2894 2897 2910 2913 2913 2926 2940 2957 2958 3028 3040 3069", "structure_Å": "Mo1 0.00 0.00 1.88; C2 -2.33 1.55 2.70; H3 -3.30 2.03 2.44; H4 -2.33 1.36 3.79; H5 -1.52 2.24 2.44; N6 -2.14 0.30 1.95; C7 -3.12 -0.64 2.52; H8 -3.14 -1.60 1.98; H9 -2.88 -0.87 3.58; H10 -4.13 -0.20 2.49; C11 2.80 0.88 3.26; H12 3.23 1.17 2.29; H13 3.36 -0.01 3.62; H14 2.97 1.70 4.00; N15 1.40 0.58 3.11; C16 0.73 0.33 4.38; H17 0.66 1.24 5.01; H18 -0.32 -0.01 4.21; H19 1.22 -0.47 4.97; C20 1.39 -2.55 2.61; H21 1.29 -2.58 3.71; H22 2.21 -1.89 2.33; H23 1.65 -3.59 2.29; N24 0.12 -2.14 1.98; C25 -0.91 -3.05 2.51; H26 -1.10 -2.87 3.59; H27 -1.87 -2.95 1.98; H28 -0.56 -4.10 2.39; C29 1.17 3.76 2.77; H30 0.87 3.14 3.63; H31 2.09 3.36 2.35; H32 1.37 4.79 3.13; N33 0.11 3.77 1.75; C34 -1.05 4.47 2.31; H35 -1.28 4.12 3.33; H36 -2.01 4.27 1.75; H37 -0.89 5.56 2.35; H38 0.52 4.82 0.85; Mo(s) -1.98 0.41 -0.22; Mo(s) 2.06 0.40 -0.26; Mo(s) 0.15 -1.70 -0.15; Mo(s) 0.12 2.54 -0.13; Mo(s) -2.04 4.65 -0.37; Mo(s) 2.18 4.67 -0.35"}}, "notes": ["Whatever has over nine atoms other than H is in a wider cell than the rest. Each energy is taken against its own cell's clean slab."], "doubts": ["Some of these results are doubtful; see the notes after them."], "notes_on_the_results": {"doubts": ["Mo(N(CH3)2)4* has a moment in r²SCAN+rVV10 that differs from rev-vdW-DF2's by over 2 μB, so that energy may include the slab's own magnetism.", "The top has a moment in r²SCAN+rVV10 that differs from rev-vdW-DF2's by over 2 μB, so that energy may include the slab's own magnetism."]}, "run_times": ["a search for a fragment's poses with the learned potential PET-MAD (199 atoms): 6,003 s on 16 vCPUs (Intel Xeon).", "a search for a step's saddles with the learned potential PET-MAD (200 atoms): 5,640 s on 16 vCPUs (Intel Xeon).", "a run of our DFT code that needed more memory (200 atoms): 3,368 s on 16 vCPUs (Intel Xeon).", "rev-vdW-DF2 search for a saddle and its ends in our DFT code, with the learned potential PET-MAD choosing the steps (200 atoms): 5,436 s on 32 vCPUs (AMD EPYC).", "rev-vdW-DF2 relaxation of a slab in our DFT code (162 atoms): 446 s on 16 vCPUs (Intel Xeon).", "rev-vdW-DF2 single point on a slab in our DFT code, with a search for lower electronic states, 3 runs (162 to 200 atoms): 199 to 1,373 s each on 16 vCPUs (AMD EPYC, Intel Xeon).", "r²SCAN+rVV10 single point on a slab in our DFT code, with a search for lower electronic states, 2 runs (162 to 200 atoms): 519 to 4,397 s each on 16 vCPUs (AMD EPYC, Intel Xeon).", "optB88-vdW single point on a slab in our DFT code, with a search for lower electronic states, 2 runs (162 to 200 atoms): 121 to 659 s each on 16 vCPUs (AMD EPYC, Intel Xeon).", "RPBE single point on a slab in our DFT code, with a search for lower electronic states, 2 runs (162 to 200 atoms): 101 to 631 s each on 16 vCPUs (AMD EPYC, Intel Xeon).", "searches for saddles and their ends with a learned potential, and not DFT (200 atoms): 32 s on one shared H100.", "rev-vdW-DF2 search for a saddle and its ends in our DFT code, with the learned potential PET-MAD choosing the steps (200 atoms): 5,506 s on 16 vCPUs (Intel Xeon).", "rev-vdW-DF2 force constants of an adsorbate by finite differences in our DFT code, 7 runs (200 atoms): 3,409 to 7,878 s each on 16 vCPUs (AMD EPYC, Intel Xeon)."]}